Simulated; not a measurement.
{"formula": "K2Cu3CoF12", "space_group": "P-1", "property": "band gap", "method": {"name": "HSE06, without phonons or spin–orbit coupling", "program": "dft", "known_error": "In our tests on 44 magnetic insulators of 3d metals, HSE06 missed the measured gap, mostly an edge of absorption, by 0.7 eV on average, and was usually too wide."}, "notes": ["The least direct gap is taken within one spin.", "HSE06 can hold up moments and open a false gap in a compound that is really a metal, as many with one d electron or a mixed valence are.", "Coordinates of k are in the reciprocal axes of the conventional cell.", "The remaining notes are on the crystal's structure and ground state.", "r²SCAN+U can choose the wrong magnetic order, or give one to a crystal that really has none.", "With a U, an order of the d orbitals can distort a crystal far more than it really does."], "caution": "The crystal's structure or ground state is in some doubt; see the notes after the results.", "structure": {"cell": {"a": 6.474, "b": 7.093, "c": 7.121, "alpha": 61.43, "beta": 88.26, "gamma": 63.62}, "sites": [["K", "2i", 0.3968, 0.6726, 0.6901], ["Cu", "1a", 0, 0, 0], ["Cu", "1c", 0, 0.5, 0], ["Cu", "1d", 0.5, 0, 0], ["Co", "1g", 0, 0.5, 0.5], ["F", "2i", 0.0489, 0.3601, 0.3071], ["F", "2i", 0.1077, 0.156, 0.745], ["F", "2i", 0.1329, 0.7083, 0.9815], ["F", "2i", 0.2997, 0.8839, 0.1632], ["F", "2i", 0.3013, 0.437, 0.5321], ["F", "2i", 0.3542, 0.2728, 0.0325]], "relaxed_in": "r²SCAN+U (U = 2.3 eV on Co)", "starting_structure": "a calculated one from the Alexandria database"}, "values": {"band_gap_eV": 1.31, "gap_type": "indirect, but nearly direct", "valence_top_at": "zone-boundary point k = (0.5, 0.5, 0)", "conduction_bottom_at": "zone-boundary point k = (0, 0.5, 0)", "least_direct_gap_eV": 1.32, "least_direct_gap_at": "zone-boundary point k = (0.5, 0.5, 0)", "sizes_of_the_largest_moments_within_atomic_spheres_μB": {"Co": 3.11, "Cu": 1.25, "F": 0.17}}, "ground_state": {"method": "r²SCAN+U", "program": "dft", "energy_above_hull_meV_per_atom": 7, "band_gap_eV": 0.1, "magnetic_order": "ferrimagnetic"}, "notes_on_the_results": {"notes": ["Both edges belong to the majority spin.", "The remaining notes are on the crystal's structure and ground state.", "The crystal's relaxation moved far from the starting structure.", "The crystal's relaxation began in space group R-3m with 18 atoms in the primitive cell, and didn't keep that symmetry."]}, "run_times": {"this_property": ["HSE06 single point with band energies, 2 runs (18 atoms, 36 k-points, bands at 7 k-points, spin-polarised): 39 s to 1.7 min each on 16 vCPUs."]}}